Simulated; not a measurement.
{"formula": "Na8Cu5O10", "space_group": "Cm", "property": "phonon spectrum", "method": {"name": "harmonic phonons by finite displacements in r²SCAN", "program": "The DFT code for the forces and phonopy 4.13 for the interpolation, with our own scripts for the force constants and sums", "known_error": "In our tests of r²SCAN on magnetic insulators, mostly with a U, the highest optical frequency at Γ, without any longitudinal shift, was typically 1% from the measured one and at worst 35% (17 crystals), and the entropy, which lacks the spins' part, up to 22% too low (4)."}, "notes": ["The force constants are from frozen waves at 6 distinct wavevectors, on a superlattice that is at least 11 Å across.", "The LO–TO splitting is from Born charges and ε∞ found by perturbation theory with PBEsol+U, on the crystal as relaxed in PBEsol+U, with a U of 7 eV on Cu, so the longitudinal modes and the highest frequency are less sure than the rest.", "The optical frequencies at Γ are without the shift of the longitudinal modes.", "The sums over the modes are given whether or not the crystal survives to each temperature, and leave out anharmonicity, thermal expansion and the spins' part.", "An instability between the calculated wavevectors could be missed, as could a weak one to a uniform strain.", "The Debye temperature is that of a Debye spectrum with the same mean frequency, and can lie far from the usual one, which rests on the sound waves.", "The dispersion's lines are in the reciprocal axes of the conventional cell, and run from Γ up to the wave that doubles the primitive cell. A point with * is interpolated, which is least sure for the lowest branches, and can make a real mode imaginary. At ζ = 0 the longitudinal modes have their shift for that direction.", "Wavevectors q are in the reciprocal axes of the conventional cell. After ≡ comes the shortest equivalent one.", "The remaining notes are on the crystal's structure and ground state.", "r²SCAN can choose the wrong magnetic order, or give one to a crystal that really has none."], "caution": "The crystal's structure or ground state is in some doubt; see the notes after the results.", "values": {"has_imaginary_modes": false, "highest_frequency_cm-1": 660, "optical_frequencies_at_gamma_cm-1": [39, 76, 94, 95, 111, 114, 118, 135, 138, 151, 157, 160, 160, 164, 168, 172, 182, 184, 193, 194, 195, 202, 209, 211, 216, 217, 222, 229, 232, 240, 242, 251, 256, 257, 260, 271, 278, 279, 298, 300, 307, 329, 335, 338, 341, 358, 368, 376, 409, 464, 468, 470, 481, 499, 510, 519, 522, 537, 545, 560, 568, 596, 599, 602, 636, 645], "highest_longitudinal_frequency_at_gamma_cm-1": 652, "frequencies_at_zone_boundary_cm-1": {"q = (0, 0, 1/2)": [33, 63, 66, 87, 91, 101, 102, 116, 120, 126, 135, 136, 150, 150, 152, 162, 164, 172, 175, 178, 179, 189, 192, 202, 203, 208, 209, 214, 219, 221, 230, 234, 242, 245, 248, 258, 259, 267, 276, 282, 285, 294, 299, 310, 321, 330, 334, 356, 362, 371, 401, 416, 456, 467, 483, 484, 506, 522, 525, 525, 540, 543, 544, 556, 586, 591, 613, 624, 657], "q = (1, 0, 0) ≡ (0, 1, 0)": [35, 44, 47, 61, 73, 73, 81, 94, 114, 124, 139, 144, 147, 152, 166, 167, 168, 170, 179, 181, 193, 194, 196, 199, 201, 209, 212, 216, 220, 220, 227, 232, 234, 239, 239, 248, 260, 263, 275, 279, 284, 289, 310, 312, 330, 331, 335, 346, 364, 370, 384, 406, 464, 468, 473, 478, 503, 512, 520, 522, 538, 545, 556, 583, 586, 594, 614, 633, 660], "q = (1/2, 1/2, 0)": [46, 55, 65, 80, 82, 91, 98, 106, 109, 111, 126, 128, 135, 152, 154, 160, 168, 171, 176, 177, 187, 192, 193, 198, 202, 206, 210, 219, 222, 227, 229, 236, 237, 245, 252, 255, 262, 264, 269, 277, 280, 304, 307, 312, 321, 324, 337, 344, 367, 374, 376, 426, 451, 465, 469, 487, 498, 510, 518, 529, 543, 552, 570, 580, 581, 599, 609, 632, 651], "q = (1, 0, 1/2) ≡ (0, 1, 1/2)": [50, 74, 75, 89, 94, 97, 105, 107, 113, 123, 132, 138, 138, 148, 151, 154, 164, 165, 182, 185, 186, 192, 192, 202, 203, 208, 211, 214, 220, 223, 228, 233, 240, 245, 246, 255, 270, 277, 279, 279, 287, 288, 303, 309, 319, 323, 336, 355, 366, 371, 392, 419, 453, 465, 484, 491, 505, 516, 521, 528, 544, 545, 549, 553, 583, 601, 602, 632, 642], "q = (1/2, 1/2, 1/2)": [55, 70, 77, 88, 90, 102, 112, 117, 126, 129, 134, 137, 147, 151, 154, 162, 165, 169, 173, 179, 181, 189, 193, 197, 198, 203, 209, 214, 214, 222, 226, 233, 236, 239, 251, 257, 262, 269, 272, 278, 281, 302, 306, 314, 329, 330, 334, 358, 364, 367, 381, 444, 455, 456, 465, 500, 510, 513, 523, 529, 537, 544, 551, 565, 574, 597, 609, 628, 649]}, "dispersion_cm-1": {"(ζ, 0, 0)": {"ζ = 0": [0, 0, 0, 39, 81, 95, 99, 112, 114, 118, 135, 137, 152, 157, 160, 161, 164, 169, 173, 182, 187, 193, 195, 196, 203, 209, 211, 217, 217, 226, 231, 232, 241, 242, 252, 257, 259, 260, 271, 279, 279, 298, 301, 307, 329, 335, 341, 341, 358, 375, 407, 409, 464, 468, 472, 481, 499, 512, 519, 522, 537, 545, 560, 568, 596, 599, 606, 636, 645], "ζ = 1/2*": [35, 44, 55, 73, 85, 87, 94, 98, 107, 113, 128, 139, 149, 151, 161, 164, 174, 176, 183, 184, 186, 192, 192, 200, 200, 208, 212, 215, 218, 224, 224, 233, 236, 239, 245, 251, 255, 264, 268, 281, 289, 305, 307, 309, 321, 325, 338, 344, 366, 378, 398, 407, 462, 470, 471, 480, 500, 513, 518, 521, 537, 556, 560, 574, 586, 597, 611, 635, 648], "ζ = 1": [35, 44, 47, 61, 73, 73, 81, 94, 114, 124, 139, 144, 147, 152, 166, 167, 168, 170, 179, 181, 193, 194, 196, 199, 201, 209, 212, 216, 220, 220, 227, 232, 234, 239, 239, 248, 260, 263, 275, 279, 284, 289, 310, 312, 330, 331, 335, 346, 364, 370, 384, 406, 464, 468, 473, 478, 503, 512, 520, 522, 538, 545, 556, 583, 586, 594, 614, 633, 660]}, "(0, ζ, 0)": {"ζ = 0": [0, 0, 0, 53, 76, 94, 95, 111, 115, 118, 135, 138, 151, 157, 160, 161, 164, 168, 172, 184, 184, 193, 194, 195, 203, 209, 211, 216, 217, 222, 229, 232, 240, 242, 251, 256, 257, 260, 273, 278, 290, 299, 300, 307, 329, 335, 338, 341, 359, 368, 376, 409, 464, 470, 470, 481, 501, 510, 522, 527, 537, 560, 565, 578, 596, 599, 602, 644, 645], "ζ = 1/2*": [18, 33, 58, 69, 76, 88, 99, 107, 111, 121, 125, 135, 142, 154, 156, 159, 166, 168, 172, 176, 179, 190, 193, 200, 206, 209, 212, 215, 222, 228, 231, 234, 239, 249, 250, 255, 263, 267, 274, 277, 281, 291, 306, 308, 328, 331, 336, 345, 362, 366, 371, 426, 451, 463, 470, 486, 498, 512, 519, 529, 543, 552, 567, 579, 588, 595, 610, 631, 658], "ζ = 1": [35, 44, 47, 61, 73, 73, 81, 94, 114, 124, 139, 144, 147, 152, 166, 167, 168, 170, 179, 181, 193, 194, 196, 199, 201, 209, 212, 216, 220, 220, 227, 232, 234, 239, 239, 248, 260, 263, 275, 279, 284, 289, 310, 312, 330, 331, 335, 346, 364, 370, 384, 406, 464, 468, 473, 478, 503, 512, 520, 522, 538, 545, 556, 583, 586, 594, 614, 633, 660]}, "(0, 0, ζ)": {"ζ = 0": [0, 0, 0, 39, 76, 94, 95, 111, 114, 118, 135, 137, 152, 157, 160, 160, 164, 168, 172, 182, 185, 193, 194, 198, 203, 209, 211, 216, 217, 224, 229, 232, 242, 243, 256, 257, 260, 271, 271, 279, 289, 298, 300, 307, 329, 335, 338, 341, 358, 368, 378, 409, 464, 468, 475, 481, 499, 518, 519, 522, 539, 545, 561, 568, 596, 599, 620, 636, 652], "ζ = 1/4*": [23, 37, 51, 81, 93, 104, 108, 111, 113, 121, 124, 127, 139, 149, 158, 160, 161, 171, 173, 183, 184, 197, 197, 202, 203, 204, 207, 214, 218, 222, 233, 234, 243, 244, 257, 262, 263, 265, 268, 281, 283, 296, 300, 308, 324, 333, 335, 350, 360, 370, 389, 412, 460, 468, 479, 482, 502, 520, 521, 523, 540, 543, 554, 563, 590, 597, 618, 629, 654], "ζ = 1/2": [33, 63, 66, 87, 91, 101, 102, 116, 120, 126, 135, 136, 150, 150, 152, 162, 164, 172, 175, 178, 179, 189, 192, 202, 203, 208, 209, 214, 219, 221, 230, 234, 242, 245, 248, 258, 259, 267, 276, 282, 285, 294, 299, 310, 321, 330, 334, 356, 362, 371, 401, 416, 456, 467, 483, 484, 506, 522, 525, 525, 540, 543, 544, 556, 586, 591, 613, 624, 657]}}, "density_of_states": {"bin_width_cm-1": 40, "percent_of_modes": [1, 5, 7, 10, 12, 13, 10, 7, 6, 4, 1, 4, 5, 7, 4, 3, 1]}, "mean_frequency_cm-1": 294, "mean_frequency_by_element_cm-1": {"Na": 200, "Cu": 243, "O": 396}, "debye_temperature_of_the_mean_frequency_K": 565, "widest_gap_cm-1": 6, "branch_groups": [{"branches": 52, "range_cm-1": [0, 444], "kinetic_energy_percent": {"Na": 46, "O": 30, "Cu": 24}}, {"branches": 17, "range_cm-1": [450, 660], "kinetic_energy_percent": {"O": 86, "Cu": 14}}], "zero_point_energy_meV_per_atom": 54.8, "vibrational_free_energy_meV_per_atom": {"50 K": 55, "100 K": 53, "200 K": 41, "298 K": 21, "600 K": -78, "1000 K": -266}, "vibrational_entropy_J_per_K_mol_atoms": {"50 K": 1.7, "100 K": 6.1, "200 K": 15.5, "298 K": 23.1, "600 K": 38.7, "1000 K": 51.1}, "isochoric_heat_capacity_J_per_K_mol_atoms": {"50 K": 3.6, "100 K": 9.7, "200 K": 17.2, "298 K": 20.6, "600 K": 23.7, "1000 K": 24.5}, "isochoric_specific_heat_at_298_K_J_per_g_K": 0.716, "mean_on_site_force_constant_N_per_m": {"Na": 62, "Cu": 315, "O": 173}, "rms_displacement_along_one_axis_at_298_K_Å": {"Na": 0.133, "Cu": 0.091, "O": 0.109}, "rms_displacement_along_one_axis_at_0_K_Å": {"Na": 0.068, "Cu": 0.041, "O": 0.061}, "rms_displacement_by_axis_at_298_K_Å": {"Na": {"a": 0.122, "b": 0.159, "c": 0.114}, "Cu": {"a": 0.106, "b": 0.082, "c": 0.084}, "O": {"a": 0.138, "b": 0.093, "c": 0.095}}}, "structure": {"cell": {"a": 8.219, "b": 13.892, "c": 5.648, "beta": 111.67}, "sites": [["Na", "2a", 0, 0, 0], ["Na", "2a", 0.4305, 0, 0.9373], ["Na", "4b", 0.1119, 0.1337, 0.6834], ["Na", "4b", 0.1728, 0.3881, 0.7212], ["Na", "4b", 0.4386, 0.2195, 0.94], ["Cu", "2a", 0.323, 0, 0.364], ["Cu", "4b", 0.2912, 0.4006, 0.304], ["Cu", "4b", 0.2991, 0.1989, 0.3342], ["O", "2a", 0.7342, 0, 0.0511], ["O", "2a", 0.8732, 0, 0.56], ["O", "4b", 0.2361, 0.29, 0.08], ["O", "4b", 0.263, 0.0996, 0.1064], ["O", "4b", 0.3391, 0.2994, 0.5553], ["O", "4b", 0.3648, 0.108, 0.5936]], "relaxed_in": "r²SCAN", "starting_structure": "a calculated one from the Materials Project"}, "ground_state": {"method": "r²SCAN", "program": "dft", "energy_above_hull_meV_per_atom": 0, "magnetic_order": "antiferromagnetic"}, "notes_on_the_results": {"notes": ["The zone's boundary is listed only where a wave doubles the cell. The softest mode there has 51% of its kinetic energy on Cu, 25% on O and 24% on Na, and moves the atoms mostly along b. Na moves furthest.", "The forces are those of its calculated antiferromagnetic order at 0 K.", "The remaining notes are on the crystal's structure and ground state.", "Without a U, the gap in r²SCAN of a compound with moments on an open d shell can be several times too narrow."]}, "run_times": {"this_property": ["r²SCAN single point, 324 runs (spin-polarised): from 44 s (46 atoms, 96 k-points) to 9.8 min (92 atoms, 48 k-points) on 16 vCPUs, summing to 18 h.", "PBEsol+U single point, 4 runs (46 atoms, spin-polarised): from 22 s (18 k-points) to 2.5 min (96 k-points) on 16 vCPUs (Intel Xeon), summing to 4.4 min.", "PBEsol+U search for the lowest filling of the orbitals (46 atoms, 9 k-points, spin-polarised, light settings): 97 s on 4 vCPUs (Intel Xeon).", "PBEsol+U relaxation (46 atoms, 45 k-points, spin-polarised, 7 steps): 1.9 min on 16 vCPUs (Intel Xeon).", "PBEsol+U single point with band energies, 2 runs (46 atoms, 81 k-points, spin-polarised): 2.6 min (bands at 20 k-points) and 3.3 min (bands at 66 k-points) on 16 vCPUs (Intel Xeon).", "PBEsol+U DFPT permittivity and Born charges with their ground state (46 atoms, 81 k-points, further k-points of its own for the field's response, spin-polarised): 27 min on 16 vCPUs (Intel Xeon).", "phonopy, phonon spectrum and thermal properties from given force constants (23 atoms): 8 s on 4 vCPUs (AMD EPYC).", "phonopy, phonon density of states from given force constants (23 atoms): 4 s on 4 vCPUs (AMD EPYC).", "phonopy, phonon dispersion from given force constants (23 atoms): 2 s on 4 vCPUs (AMD EPYC).", "Together these used 306 vCPU-hours."]}}